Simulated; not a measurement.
{"series": "on bare Ru(0001): first SiMe₃L dissociates at its bond to L; and in this step the two parts join again and leave", "what_changes": "the ligand L", "about": "These values are gathered from the members' own records, and the series may have further members that aren't given here. A pair of members is compared in the methods that have both. The methods disagree on it if two put it in opposite orders, each by more than any stated margin, and it's otherwise too close to tell if one is within that margin. Signs are counted likewise. A percentage is null where the mean size is within the margin. Agreement between methods doesn't show that they're right.", "quantities": [{"quantity": "the reaction energy, in eV", "methods_and_checks": ["Plane-wave PAW DFT on slabs in the DFT code, with no zero-point terms. A learned potential proposed the structures, r²SCAN+rVV10 converged them, and any other method is a single point on those. This sort of step hasn't been checked against measurements. Where 17 of our saddles' energies from the gas were set against experiments, mostly for small molecules on silicon and metals, r²SCAN+rVV10 was off by 0.38 eV on average (70% of their mean size), and too low in 16. On the same structures the error was 0.30 eV (55%) in rev-vdW-DF2, 0.28 eV (51%) in RPBE. RPBE has no dispersion term, so can put a state that dispersion binds, as it does a large adsorbed molecule, far too high. The methods' agreement is therefore also counted without it."], "members": [{"member": "Cl", "note": "Its own record lists a doubt.", "r²SCAN+rVV10": 2.32, "rev-vdW-DF2": 1.9, "RPBE": 0.15}, {"member": "F", "r²SCAN+rVV10": 0.64, "rev-vdW-DF2": 0.27, "RPBE": -1.23}], "agreement": {"margin": 0.03, "all methods but RPBE": {"on_each_member's_sign": {"agree": 2, "disagree": 0}, "on_each_pair's_order": {"agree": 1, "disagree": 0}}, "all methods": {"on_each_member's_sign": {"agree": 1, "disagree": 1}, "on_each_pair's_order": {"agree": 1, "disagree": 0}}, "rev-vdW-DF2 against r²SCAN+rVV10": {"on_each_member's_sign": {"agree": 2, "disagree": 0}, "on_each_pair's_order": {"agree": 1, "disagree": 0}, "mean_difference": -0.395, "mean_absolute_difference_as_percent_of_the_mean_size": 26.7, "mean_absolute_difference_in_changes_between_members_as_percent_of_their_mean_size": 3.0}, "RPBE against r²SCAN+rVV10": {"on_each_member's_sign": {"agree": 1, "disagree": 1}, "on_each_pair's_order": {"agree": 1, "disagree": 0}, "mean_difference": -2.02, "mean_absolute_difference_as_percent_of_the_mean_size": 136.5, "mean_absolute_difference_in_changes_between_members_as_percent_of_their_mean_size": 17.9}}}]}